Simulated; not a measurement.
{"formula": "MnTa2Se2S4", "space_group": "Cc", "property": "magnetic ground state among collinear orders", "method": {"name": "r²SCAN+rVV10", "program": "dft", "known_error": "On metals of V to Ni other than oxides and halides in our tests, it told rightly whether a magnet has a net moment or is an antiferromagnet in 82 of 96, made strong magnets' net moments 14% too large on average, and gave moments to 13 of 22 that have no magnetic order. Its competing phases and elements may have used any of our builds. Put on one zero, their energies agreed within 0.13 meV per atom in nine of ten, but about one magnetic run in fifty ended in another state."}, "notes": ["The moments are spins alone, and a site's is that within a sphere whose radius is about 0.4 of its atom's shortest bond.", "A label such as Ta1 counts that element's sites, in the structure's order.", "The values with spin–orbit coupling rest on a further run, with no atom moved and the spins started along c. All the others leave it out.", "Moments that are too large can reverse the polarisation's sign, as they do in iron.", "In our tests, without rVV10, r²SCAN made most magnetic metals' net moments too large, a few by over half. A weak moment can be several times too large, and even a large one may not be real.", "Without a U, r²SCAN+rVV10 can turn an insulating sulfide or selenide with moments into a metal, as r²SCAN did GaV₄S₈ in our tests, though most such metals had no gap in HSE06 either."], "caution": "Some of these results are doubtful; see the notes after them.", "values": {"magnetic_order": "ferrimagnetic", "kind_of_order_is_decided_in_this_method": false, "net_moment_μB_per_formula_unit": 0.04, "magnetisation_T": 0.002, "site_moments_μB": {"Mn": [2.98, -2.98], "Ta1": -0.28, "Ta2": 0.29, "Se1": [0.06, -0.06], "Se2": [0.06, -0.06]}, "spin_polarisation_at_fermi_level_percent": -1, "with_spin_orbit": {"sizes_of_spin_moments_μB": {"Mn": 2.98, "Ta": 0.27}}, "without_it_on_the_same_k_points": {"sizes_of_spin_moments_μB": {"Mn": 2.98, "Ta": 0.28}}}, "structure": {"cell": {"a": 37.004, "b": 3.34, "c": 5.805, "beta": 93}, "sites": [["Mn", "4a", 0, 0.2386, 0], ["Ta", "4a", 0.1655, 0.25, 0.389], ["Ta", "4a", 0.3324, 0.2499, 0.1116], ["Se", "4a", 0.041, 0.2576, 0.6796], ["Se", "4a", 0.459, 0.2425, 0.1522], ["S", "4a", 0.1236, 0.2497, 0.0419], ["S", "4a", 0.2074, 0.2499, 0.07], ["S", "4a", 0.2905, 0.2501, 0.4307], ["S", "4a", 0.3744, 0.2501, 0.4587]], "relaxed_in": "r²SCAN+rVV10", "starting_structure": "a calculated one from the Alexandria database"}, "ground_state": {"method": "r²SCAN+rVV10", "program": "dft", "energy_above_hull_meV_per_atom": 55}, "notes_on_the_results": {"notes": ["By their coarse meshes of k-points, the list's energies can be several meV off.", "The runs in the list of orders had another structure, spin state or filling of the orbitals than the ground state, so their energies don't measure the coupling of its spins.", "The polarisation is averaged over about 0.1 eV, and is negative since it favours the minority spin.", "The crystal's relaxation began in space group P3m1 with 9 atoms in the primitive cell, and didn't keep that symmetry.", "The magnetic order is undecided, since the states that were compared may fill their orbitals differently. The values are for the one that ends lowest. Its opposed Mn and Ta moments are equal, as in an antiferromagnet, and it counts as ferrimagnetic only because no symmetry relates their sites. Spins are opposed in all of the Mn–Mn pairs at 3.31 Å and in all at 3.34 Å.", "This is the lowest state found from 19 collinear starts. The list's distances and energies, per Mn, are from rougher runs with fewer k-points, on one structure from earlier in the search, far from the final one. With the two compared states relaxed and with the full k-points, this state lies 120 meV per Mn below parallel spins.", "This order drops a symmetry axis through the Mn ions, whose partly filled d level can then take a filling of its orbitals that parallel spins may have missed. So its difference from parallel spins may not be a coupling of the spins, and the order is in doubt.", "Parallel spins gain 86 meV per Mn on leaving the crystal's symmetry, under which the electrons share a degenerate level's orbitals equally. That comes from filling some of those orbitals rather than others, together with the distortion, and mostly from the filling if the atoms hardly move. The comparison of the orders allows for it."]}}